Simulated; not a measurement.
{"formula": "Hf", "space_group": "P6_3/mmc", "property": "relaxed structure and ground state", "method": {"name": "vdW-DF-cx", "program": "VASP 6.6.1", "in_general": "The crystal is relaxed with density functional theory in VASP, a plane-wave PAW code, using vdW-DF-cx, a nonlocal van der Waals functional, with spin. DFT starts from a learned potential's guess (PET-MAD or PET-OMat) where that lies near the starting structure, and from the starting structure too where the guess goes far. A few collinear magnetic orders are tried wherever a moment survives, and the relaxation keeps the starting symmetry unless such an order lowers it. All this is at 0 K, for perfectly ordered crystals, without zero-point energy, spin–orbit coupling or a Hubbard U. VASP gives the energies, forces and stresses, and our own optimiser moves the atoms and the cell, with the stress corrected for the finite cutoff."}, "values": {"volume_Å3_per_atom": 21.6, "density_g_per_cm3": 13.72, "formation_energy_eV_per_atom": 0.0, "band_gap_eV": 0.0, "magnetic_order": "none"}, "structure": {"cell": {"a": 3.159, "c": 4.999}, "sites": [["Hf", "2c", "1/3", "2/3", 0.25]], "relaxed_in": "vdW-DF-cx", "starting_structure": "a measured one from the Crystallography Open Database", "before_relaxation": {"space_group": "P6_3/mmc", "cell": {"a": 3.196, "c": 5.051}, "sites": [["Hf", "2c", "1/3", "2/3", 0.25]]}}, "measured": ["Measured at an unlisted temperature: a = 3.196 Å and c = 5.051 Å (Russell, Journal of Applied Physics 24, 232, 1953; COD 1539076). The relaxed volume is 3.3% smaller."], "notes_on_the_results": {"notes": ["Relaxed Hf: space group P6_3/mmc, 2 atoms in the primitive cell, 21.60 Å³ per atom, 13.72 g/cm³", "Neighbours: Hf has 12 Hf (6 at 3.09 and 6 at 3.16 Å) [anticuboctahedron].", "Formation energy: 0.000 eV per atom, from hcp Hf (space group P6_3/mmc).", "Magnetism: no moments. No lower state came from starting with parallel spins.", "Band gap (vdW-DF-cx): none, so it is a metal. The density of states at the Fermi level, averaged over about 0.1 eV, is 0.71 per eV per atom."]}, "run_times": {"this_calculation": ["VASP, vdW-DF-cx single point, 3 runs (2 atoms, light settings): from 12 s (1,152 k-points) to 23 s (1,152 k-points, spin-polarised) on 16 vCPUs, summing to 55 s.", "The learned potential PET-OMat, finite-difference Hessian to precondition DFT's relaxation, 2 runs (2 atoms): 9 to 10 s each on 4 vCPUs (AMD EPYC).", "VASP, vdW-DF-cx relaxation, 2 runs (2 atoms, 3 steps): 55 s (1,176 k-points) and 67 s (3,179 k-points) on 16 vCPUs (AMD EPYC).", "VASP, vdW-DF-cx single point with band energies (2 atoms, 1,176 k-points, bands at 222 k-points): 26 s on 16 vCPUs (Intel Xeon).", "Together these used 55 vCPU-minutes."]}}